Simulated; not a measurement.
{"formula": "Sr6BiAl(BO3)6", "space_group": "R-3", "property": "Raman spectrum", "method": {"name": "harmonic modes at Γ, from force constants, Born charges and Raman tensors by perturbation theory in r²SCAN, with Placzek's formula for a powder's areas at 532 nm and 300 K, off resonance", "program": "The DFT code, with our own scripts for the modes, their symmetries and their areas", "known_error": "In our tests on 40 insulators, half of 110 measured Raman lines were met within 1.4%, and nine in ten within 7%; the line of largest area was the one that is measured strongest in 8 of 10 crystals (whose spectra we took from memory), and no efficiency was set against a measured one."}, "notes": ["Strongest means of largest area. Widths aren't calculated, and a narrow line may stand taller.", "Only a few kinds of bond are examined in naming a mode's motion, so it may also stretch others.", "The vibrations are calculated without spin–orbit coupling, which can shift them with such heavy atoms.", "The remaining notes are on the crystal's structure and ground state.", "With spin–orbit coupling a gap in r²SCAN is usually too narrow, so it needn't be nearer the real one than the gap without."], "caution": "Some of these results are doubtful; see the notes after them.", "values": {"lines_allowed_by_symmetry": 30, "strongest_line_cm-1": 946, "strongest_line_percent_of_area": 18, "strongest_line_efficiency_1e-9_per_cm_per_sr": 25, "total_efficiency_1e-9_per_cm_per_sr": 140, "lines": [{"frequency_cm-1": 87, "symmetry": "Ag", "area_percent_of_strongest": 8, "kinetic_energy_and_motion": "Sr 80%, O 17%"}, {"frequency_cm-1": 101, "symmetry": "Eg", "area_percent_of_strongest": 4, "kinetic_energy_and_motion": "Sr 96%"}, {"frequency_cm-1": 110, "symmetry": "Ag", "area_percent_of_strongest": 17, "kinetic_energy_and_motion": "Sr 75%, O 24%"}, {"frequency_cm-1": 134, "symmetry": "Eg", "area_percent_of_strongest": 2, "kinetic_energy_and_motion": "Sr 93%"}, {"frequency_cm-1": 136, "symmetry": "Ag", "area_percent_of_strongest": 6, "kinetic_energy_and_motion": "Sr 91%"}, {"frequency_cm-1": 161, "symmetry": "Ag", "area_percent_of_strongest": 12, "kinetic_energy_and_motion": "O 69%, Sr 22%; shifts BO₃ groups"}, {"frequency_cm-1": 172, "symmetry": "Eg", "area_percent_of_strongest": 12, "kinetic_energy_and_motion": "Sr 89%"}, {"frequency_cm-1": 192, "symmetry": "Eg", "area_percent_of_strongest": 43, "kinetic_energy_and_motion": "O 83%; shifts BO₃ groups"}, {"frequency_cm-1": 217, "symmetry": "Ag", "area_percent_of_strongest": 1, "kinetic_energy_and_motion": "O 79%, Sr 17%; turns BO₃ groups"}, {"frequency_cm-1": 218, "symmetry": "Eg", "area_percent_of_strongest": 35, "kinetic_energy_and_motion": "O 90%; turns BO₃ groups"}, {"frequency_cm-1": 227, "symmetry": "Eg", "area_percent_of_strongest": 34, "kinetic_energy_and_motion": "O 91%; turns BO₃ groups"}, {"frequency_cm-1": 232, "symmetry": "Ag", "area_percent_of_strongest": 4, "kinetic_energy_and_motion": "O 85%"}, {"frequency_cm-1": 259, "symmetry": "Eg", "area_percent_of_strongest": 11, "kinetic_energy_and_motion": "O 79%, B 16%; shifts BO₃ groups"}, {"frequency_cm-1": 297, "symmetry": "Ag", "area_percent_of_strongest": 48, "kinetic_energy_and_motion": "O 81%; shifts BO₃ groups"}, {"frequency_cm-1": 323, "symmetry": "Eg", "area_percent_of_strongest": 10, "kinetic_energy_and_motion": "O 87%; shifts BO₃ groups"}, {"frequency_cm-1": 339, "symmetry": "Ag", "area_percent_of_strongest": 16, "kinetic_energy_and_motion": "O 88%"}, {"frequency_cm-1": 341, "symmetry": "Eg", "area_percent_of_strongest": 19, "kinetic_energy_and_motion": "O 94%; turns BO₃ groups"}, {"frequency_cm-1": 418, "symmetry": "Ag", "area_percent_of_strongest": 69, "kinetic_energy_and_motion": "O 90%; turns BO₃ groups"}, {"frequency_cm-1": 584, "symmetry": "Eg", "area_percent_of_strongest": 10, "kinetic_energy_and_motion": "O 91%; bends BO₃ groups"}, {"frequency_cm-1": 588, "symmetry": "Ag", "area_percent_of_strongest": 15, "kinetic_energy_and_motion": "O 93%; bends BO₃ groups"}, {"frequency_cm-1": 605, "symmetry": "Eg", "area_percent_of_strongest": "<1", "kinetic_energy_and_motion": "O 91%; bends BO₃ groups"}, {"frequency_cm-1": 615, "symmetry": "Ag", "area_percent_of_strongest": 7, "kinetic_energy_and_motion": "O 86%; bends BO₃ groups"}, {"frequency_cm-1": 762, "symmetry": "Eg", "area_percent_of_strongest": 2, "kinetic_energy_and_motion": "B 78%, O 22%; bends BO₃ groups"}, {"frequency_cm-1": 766, "symmetry": "Ag", "area_percent_of_strongest": 2, "kinetic_energy_and_motion": "B 76%, O 24%; bends BO₃ groups"}, {"frequency_cm-1": 930, "symmetry": "Eg", "area_percent_of_strongest": 8, "kinetic_energy_and_motion": "O 99%; stretches B–O symmetrically"}, {"frequency_cm-1": 946, "symmetry": "Ag", "area_percent_of_strongest": 100, "kinetic_energy_and_motion": "O 97%; stretches B–O symmetrically"}, {"frequency_cm-1": 1204, "symmetry": "Eg", "area_percent_of_strongest": 43, "kinetic_energy_and_motion": "B 75%, O 25%; stretches B–O antisymmetrically"}, {"frequency_cm-1": 1270, "symmetry": "Ag", "area_percent_of_strongest": 3, "kinetic_energy_and_motion": "B 73%, O 27%; stretches B–O antisymmetrically"}, {"frequency_cm-1": 1291, "symmetry": "Eg", "area_percent_of_strongest": 16, "kinetic_energy_and_motion": "B 73%, O 27%; stretches B–O antisymmetrically"}, {"frequency_cm-1": 1342, "symmetry": "Ag", "area_percent_of_strongest": 8, "kinetic_energy_and_motion": "B 69%, O 31%; stretches B–O antisymmetrically"}], "optical_modes_by_where_symmetry_allows_them": {"Raman": "15Ag + 15Eg", "infrared": "16Au + 16Eu"}, "mean_electronic_permittivity": 3.18}, "structure": {"cell": {"a": 12.234, "c": 9.146}, "sites": [["Sr", "18f", 0.0419, 0.472, 0.3039], ["Bi", "3a", 0, 0, 0], ["Al", "3b", 0, 0, 0.5], ["B", "18f", 0.0572, 0.1914, 0.2471], ["O", "18f", 0.0073, 0.2619, 0.1965], ["O", "18f", 0.0322, 0.866, 0.1572], ["O", "18f", 0.0386, 0.1485, 0.3896]], "relaxed_in": "r²SCAN", "starting_structure": "a calculated one from the Materials Cloud three-dimensional crystals database, as copied in the data set Massive Atomic Diversity"}, "ground_state": {"method": "r²SCAN", "program": "dft", "energy_above_hull_meV_per_atom": 0, "magnetic_order": "none"}, "notes_on_the_results": {"notes": ["The line at 418 cm⁻¹ is 69% as strong as the strongest, so the calculation's error could make them change places.", "In the vibration at 946 cm⁻¹, with the largest move of an atom taken as 0.1 Å, the first-order changes of length include +0.07 to +0.12 Å for B–O (1.36 to 1.39 Å long, and changing most at 1.39), −0.08 Å for Al–O (1.92 Å long), −0.03 Å for Bi–O (2.36 Å long) and −0.06 to +0.01 Å for Sr–O (2.50 to 2.87 Å long, and changing most at 2.65).", "For the three strongest lines, the sites with at least 15% of the kinetic energy are: O3 (38%), O2 (31%) and O1 (28%) in the Ag line at 946 cm⁻¹; O2 (86%) in the Ag line at 418 cm⁻¹; O2 (48%) and O3 (23%) in the Ag line at 297 cm⁻¹. An element's sites are numbered in the structure's order.", "A separate calculation of its harmonic spectrum, by frozen waves, found no imaginary mode at its own wavevectors.", "The remaining notes are on the crystal's structure and ground state.", "Without spin–orbit coupling, a wide gap in r²SCAN of an oxide of Bi is typically within about 10% of the measured edge of absorption."]}, "run_times": {"this_property": ["r²SCAN DFPT Γ-point phonons, permittivity and Born charges with their ground state (32 atoms, 3×3×3 k-mesh, further k-points of its own for the field's response): 89 s on 16 vCPUs (AMD EPYC).", "r²SCAN DFPT Raman tensors and χ⁽²⁾ with their ground state (32 atoms, 2×2×2 k-mesh, 3×3×3 k-mesh for the density and further k-points of its own for the field's response): 89 s on 16 vCPUs (AMD EPYC).", "Together these used 47 vCPU-minutes."]}}